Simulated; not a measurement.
{"formula": "ZrOF2", "space_group": "Pca2_1", "property": "electronic permittivity and Born charges", "method": {"name": "HSE06 perturbation theory, with the ions held, on the structure from r²SCAN+rVV10", "program": "dft", "known_error": "In our tests of HSE06 on 19 crystals without moments, the electronic permittivity was typically 2% from the measured one, and at worst 35% too low."}, "notes": ["The indices and the reflectance, at normal incidence, hold well below the gap and above the vibrations, and the polarisability is by Clausius and Mossotti's relation. A single permittivity is a mean over directions, and the single index and the reflectance follow from the mean electronic permittivity. The principal indices are listed lowest first, and the birefringence is their spread.", "Tensors have x along a and y in the plane of a and b, and a Born tensor is that of the atom at its site's listed position, with a row for each direction of the field. An element's sites are numbered in the structure's order.", "The structure's stability wasn't tested in HSE06.", "The remaining notes are on the crystal's structure and ground state.", "The gap of a halide in r²SCAN+rVV10 is typically 25 to 35% too narrow, by our tests."], "caution": "The crystal's structure or ground state is in some doubt; see the notes after the results.", "values": {"electronic_permittivity": 3.03, "refractive_index": 1.74, "principal_refractive_indices": [1.607, 1.793, 1.811], "birefringence": 0.204, "reflectance_below_the_gap": 0.073, "electronic_polarisability_Å3_per_formula_unit": 4.71, "electronic_permittivity_tensor": [[3.21, 0, 0], [0, 2.58, 0], [0, 0, 3.28]], "born_charges_e": [{"site": "Zr", "mean": 4.77, "tensor": [[5.3, 0.08, -0.12], [-0.04, 3.59, 0.04], [0.39, 0.2, 5.41]]}, {"site": "O", "mean": -2.21, "tensor": [[-2.43, -0.87, -0.25], [-0.39, -1.6, 0.46], [-0.27, 0.81, -2.61]]}, {"site": "F1", "mean": -1.26, "tensor": [[-1.23, 0.09, 0.53], [0.09, -1.1, 0.14], [0.63, 0.13, -1.44]]}, {"site": "F2", "mean": -1.3, "tensor": [[-1.64, 0.02, -0.83], [-0.01, -0.9, 0.1], [-0.77, 0.05, -1.37]]}]}, "structure": {"cell": {"a": 5.267, "b": 7.444, "c": 4.997}, "sites": [["Zr", "4a", 0.0247, 0.1815, 0], ["O", "4a", 0.1449, 0.0388, 0.3427], ["F", "4a", 0.1831, 0.3361, 0.6978], ["F", "4a", 0.2063, 0.7037, 0.7941]], "relaxed_in": "r²SCAN+rVV10", "starting_structure": "a calculated one from the Open Quantum Materials Database"}, "ground_state": {"method": "r²SCAN+rVV10", "program": "dft", "energy_above_hull_meV_per_atom": 52, "magnetic_order": "none"}, "notes_on_the_results": {"notes": ["Light that passes straight through the layers has indices of 1.793 and 1.811, which differ by 0.018.", "The remaining notes are on the crystal's structure and ground state.", "In a separate calculation of its elastic constants at 0 K, a strain lowered the structure's energy, so it came out mechanically unstable. These values are for it undistorted."]}, "run_times": {"this_property": ["HSE06 single point (16 atoms, 18 k-points): 13 s on 16 vCPUs (Intel Xeon).", "HSE06 DFPT permittivity and Born charges with their ground state (16 atoms, 18 k-points, further k-points of its own for the field's response): 49 s on 16 vCPUs (Intel Xeon).", "Together these used 17 vCPU-minutes."]}}